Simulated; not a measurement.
{"property": "core-level binding energies and their shifts (XPS)", "surface": "amorphous Si₂N₂O with 1.7 NH₂, 3.4 OH and 3.4 NH per nm²", "species": "CO (carbon monoxide), after a reaction on the surface. It has become CH2NO (with NH2 from the slab, bonded to the surface's Si). Within the slab 1 Si–N bond opened.", "structure_from": "r²SCAN+rVV10 in our DFT code relaxed it, after a search with a learned potential. That search was for the whole adsorbate and met this product on the way, so other products may lie lower, and the barrier to it wasn't calculated. In that functional it lies at -0.39 eV from the clean slab and the free adsorbate.", "slab": "The slab was cut from a glass that learned NEP potentials quenched from the melt, and that r²SCAN+rVV10 relaxed to zero stress. Its lower part is held, and the cut bonds there are capped with H. The learned PET-MAD-S 1.6 annealed both the glass and the slab's top, and r²SCAN+rVV10 then chose among several forms. Here its cell has 38 N, 19 O, 35 Si, 24 H and C in all, on 1.18 nm², which makes 0.85 of the added species per nm². This is one patch of 1.2 nm² of one glass, whose sites differ from each other and from other patches'. Its top has tetrahedra that share an edge, which may be unusually reactive. The clean face is metastable, as a rearranged form of a slab of 115 atoms lies about 2.6 eV lower in r²SCAN+rVV10.", "definition": "A binding energy is the energy that takes one electron out of that atom's core shell, with the other electrons relaxed and the nuclei held, as in the main line of an X-ray photoelectron spectrum (XPS). It counts from the clean face's vacuum level, with the substrate's own lines held where they are on the clean face, as spectra are aligned in practice. A measured spectrum counts from the sample's Fermi level, and so lies several eV lower, so it's the distances between the lines here, the substrate's included, that compare with one. A shift is this line less the other, so that a positive one is a higher binding energy. Its initial-state part is the change in the depth of the shell's Kohn–Sham level without a hole, and its final-state part is the rest, which is negative where the hole is better screened. Satellites, multiplets and vibrations are left out.", "method": "Plane-wave PAW DFT in VASP 6.6.1, in r²SCAN, HSE06 and PBEsol, all on that one structure, with a cutoff of 450 eV, real-space projectors, Gaussian smearing of 0.05 eV, the Γ point, and the Coulomb kernel cut off across the vacuum. The PAW files are N_GW, O, Si_GW, H and C. Each energy is the difference of two self-consistent total energies, with and without the hole (ΔSCF). The hole is spherical and has no spin, and the rest of the core is frozen. The runs have no spin. The electron leaves the slab. Our own classical correction turns the thin slab, with a hole in every cell, into a thick solid with one hole. It treats the hole as a charge in a layered dielectric (after Komsa and Pasquarello, Phys. Rev. Lett. 110, 095505, 2013), whose permittivity is the slab's own answer to a field in r²SCAN. With a hole the bands' fillings are held, with few or no empty bands, so VASP's warnings of too few bands and of their order are expected. The energy is minimised until a step gains under 3 meV, or for at most 16 steps (twice, if those still gain over 30), in PBEsol from the ground state's orbitals, and then in each other functional from the last one's. That aims at the state which grows out of the ground state, though where the hole pulls an empty level down, electrons can drift into it. Charges are Bader's, from critic2, and count the hole's own. They're only a rough guide to a shift, since a hole makes its atom's basin swell, and the border between two atoms of one element moves easily. So a species' gain of Bader electrons overstates what the hole draws from the slab, most of all where its atom is bonded to the surface. A bond here is a distance within about 0.4 Å of the sum of two covalent radii.", "scale": "The calculation gives only differences, so each functional is made to match one measured line of each element, which no shift depends on: C 1s at 290.84 eV in CH4 gas (as given by Wang and Chong, 2025); O 1s at 539.9 eV in H2O gas (as given by Ozaki et al., 2016); Si 2p3/2 at 107.1 eV in SiH4 gas (our estimate from the 107.3 eV that Ozaki et al., 2016 give for Si 2p, which we take for the doublet's centre); N 1s at 405.52 eV in NH3 gas (as given by Jana and Herbert, 2023).", "known_errors": "Our lab check was on OH, water and small molecules on oxides, half of them on TiO₂. r²SCAN missed 14 measured shifts between two lines of one element in one sample by 0.30 eV on average, or 11% of their mean size (HSE06 by 0.31 eV and PBEsol by 0.29 eV), and by 1.1 at most, and had the right sign in 14 of the 14 of 0.2 eV or more. It missed 4 distances between lines of unlike elements by 0.34 eV on average, or 0.16% (HSE06 by 0.26 eV and PBEsol by 0.53 eV), and by 0.5 at most. That met our own marks. It had no case like this one, with such a species on this sort of substrate, so these values' errors may be larger. On the molecules by which we chose the PAW files, r²SCAN's shifts differed on average from those of all-electron PySCF, whose whole core relaxes, by 0.05 eV for C (1%; 10 molecules; 0.03 eV in the final-state part alone), 0.03 eV for O (2%; 8 molecules; 0.05 eV in the final-state part alone), 0.18 eV for Si (7%; 6 molecules; 0.11 eV in the final-state part alone) and 0.04 eV for N (1%; 8 molecules; 0.02 eV in the final-state part alone). In tests on a few insulators and semiconductors, a line moved by 0.03 eV on average and 0.16 at most with the holes twice as far apart, at the same coverage (21 holes, in PBEsol); by 0.03 eV on average and 0.10 at most with a thicker slab (9 holes, in PBEsol); by 0.01 eV on average and 0.08 at most with a finer k-mesh (15 holes, in PBEsol); by 0.03 eV on average and 0.13 at most with a cutoff of 600 eV and exact projectors (9 holes, in r²SCAN). Between our thin slabs of one compound, the distance of the substrate's own lines from each other varies by up to about 0.4 eV (0.7 in SrTiO₃). No shift of a surface species from a free molecule was checked against measurements, and such a one also has the error of the face's vacuum level. The lines are for this coverage, and include the field of the species in the other cells. In three PBEsol tests outside metals, a quarter of the coverage moved a line by 0.14 to 0.37 eV, or 14 to 27% of the species' change to the vacuum level. A line also depends on its structure: bonds 0.02 Å shorter moved one molecule's Hf 4f by 0.22 eV.", "substrate": {"about": "Its own lines are of a hole on one atom near the clean slab's middle, which is only 5 Å under its outermost atoms, moved by their initial-state shifts to the mean of that element's atoms there.", "binding_energy_eV": {"Si 2p3/2": {"r²SCAN": 106.66, "HSE06": 106.7, "PBEsol": 106.46}, "N 1s": {"r²SCAN": 402.2, "HSE06": 402.26, "PBEsol": 402.29}, "O 1s": {"r²SCAN": 536.35, "HSE06": 536.32, "PBEsol": 536.35}}, "standard_deviation_of_those_atoms'_levels_in_r²SCAN_eV": {"Si": 0.25, "N": 0.28, "O": 0.31}, "electronic_permittivity_in_the_slab's_middle_in_r²SCAN": 3.4, "change_of_the_vacuum_level_from_the_clean_face's_in_r²SCAN_eV": 0.44}, "lines": [{"line": "C 1s", "atom": "C1", "which_is": "C in CO, bonded to O, and to N and Si of the surface", "atoms_like_it_with_itself": 1, "bond_lengths_ang": {"O": [1.23], "surface N": [1.36], "surface Si": [1.91]}, "height_over_the_clean_face's_outermost_heavy_atom_ang": 0.1, "doubt": "Its energy was slow to settle, probably as electrons drifted into a level that the hole pulls down. So every functional's value may include some or all of that transfer, and a measured line may be split, or lie higher. ", "binding_energy_eV": {"r²SCAN": 292.31, "HSE06": 292.54, "PBEsol": 292.26}, "shifts": [{"from": "free CO's C bonded to O", "eV": {"r²SCAN": -4.03, "HSE06": -3.97, "PBEsol": -4.13}, "initial-state_part_in_r²SCAN_eV": -0.56, "final-state_part_in_r²SCAN_eV": -3.47}], "in_r²SCAN": {"bader_charge_without_and_with_the_hole_e": [0.87, 0.04], "species'_gain_of_bader_electrons_with_the_hole": 1.02, "correction_for_the_hole's_images_already_included_eV": 2.82}}, {"line": "O 1s", "atom": "O2", "which_is": "O in CO, bonded to C", "atoms_like_it_with_itself": 1, "bond_lengths_ang": {"C": [1.23]}, "hydrogen_bonds": ["accepted from N, 2.17 Å from the H"], "height_over_the_clean_face's_outermost_heavy_atom_ang": 0.9, "binding_energy_eV": {"r²SCAN": 536.2, "HSE06": 536.19, "PBEsol": 536.28}, "shifts": [{"from": "the substrate's own line", "eV": {"r²SCAN": -0.15, "HSE06": -0.13, "PBEsol": -0.07}, "initial-state_part_in_r²SCAN_eV": -0.53, "final-state_part_in_r²SCAN_eV": 0.38}, {"from": "free CO's O bonded to C", "eV": {"r²SCAN": -6.45, "HSE06": -6.42, "PBEsol": -6.46}, "initial-state_part_in_r²SCAN_eV": -3.57, "final-state_part_in_r²SCAN_eV": -2.88}], "in_r²SCAN": {"bader_charge_without_and_with_the_hole_e": [-1.2, -0.68], "species'_gain_of_bader_electrons_with_the_hole": 0.43, "correction_for_the_hole's_images_already_included_eV": 2.87}}, {"line": "Si 2p3/2", "atom": "Si3", "which_is": "surface Si bonded to 2 O and N, and to C of the species", "atoms_like_it_with_itself": 1, "bond_lengths_ang": {"O": [1.63, 1.63], "N": [1.71], "species C": [1.91]}, "height_over_the_clean_face's_outermost_heavy_atom_ang": -1.7, "binding_energy_eV": {"r²SCAN": 106.85, "HSE06": 106.94, "PBEsol": 106.67}, "shifts": [{"from": "the substrate's own line", "eV": {"r²SCAN": 0.19, "HSE06": 0.24, "PBEsol": 0.21}, "initial-state_part_in_r²SCAN_eV": 0.06, "final-state_part_in_r²SCAN_eV": 0.13}], "in_r²SCAN": {"bader_charge_without_and_with_the_hole_e": [3.08, 2.87], "correction_for_the_hole's_images_already_included_eV": 2.58}}, {"line": "N 1s", "atom": "N4", "which_is": "surface N bonded to 2 H, and to C of the species", "atoms_like_it_with_itself": 1, "bond_lengths_ang": {"H": [1.01, 1.01], "species C": [1.36]}, "height_over_the_clean_face's_outermost_heavy_atom_ang": 0.4, "binding_energy_eV": {"r²SCAN": 404.88, "HSE06": 404.91, "PBEsol": 404.86}, "shifts": [{"from": "the substrate's own line", "eV": {"r²SCAN": 2.68, "HSE06": 2.65, "PBEsol": 2.57}, "initial-state_part_in_r²SCAN_eV": 1.68, "final-state_part_in_r²SCAN_eV": 1.0}], "in_r²SCAN": {"bader_charge_without_and_with_the_hole_e": [-1.39, -1.28], "correction_for_the_hole's_images_already_included_eV": 2.87}}], "agreement_of_the_functionals": {"shifts_whose_sign_they_agree_on": 4, "shifts_whose_sign_they_disagree_on": 0, "other_shifts_within_0.1_eV_of_zero_in_one_or_more": 1, "their_mean_span": "0.09 eV, or 3% of the shifts' mean size"}, "clean_face's_top_atoms'_binding_energies_in_r²SCAN_eV": ["O bonded to H and Si, 1.0 Å deep: 537.09", "O bonded to H and Si, 0.4 Å deep: 537.96", "N bonded to H and 2 Si, 1.9 Å deep: 402.54", "N bonded to H and 2 Si, 1.5 Å deep: 403.23", "Si bonded to O and 3 N, 3.4 Å deep: 106.54", "Si bonded to O and 3 N, 2.1 Å deep: 107.15", "N bonded to 2 H and Si, 0.0 Å deep: 403.89", "Si bonded to 4 N, 2.6 Å deep: 106.60", "Si bonded to 4 N, 3.4 Å deep: 106.84", "Si bonded to 3 O and N, 1.8 Å deep: 107.29", "N bonded to 3 Si, 2.8 Å deep: 402.23", "O bonded to 2 Si, 2.8 Å deep: 536.64"], "structure": {"about": "In Å, with z along the outward normal. The atoms with lines are numbered, and the rest of the species and the slab's nearest atoms follow.", "cell_ang": [[10.922, 0.0, 0.0], [0.068, 10.791, 0.0], [0.0, 0.0, 23.0]], "atoms": ["C1 0.00 0.00 0.00", "O2 -0.03 0.95 0.78", "Si3 -0.48 0.22 -1.83", "N4 0.47 -1.23 0.36", "H 0.41 -2.02 -0.27", "H 0.69 -1.39 1.33", "O 0.10 -1.12 -2.53", "O 0.23 1.61 -2.29", "N -2.15 0.27 -2.23", "H 1.29 2.56 0.17", "H 3.02 -1.21 -0.46", "Si -0.62 -1.97 -3.74", "Si -2.84 1.23 -3.52", "N 1.73 3.11 -0.56", "H -3.14 1.31 -0.59", "Si -3.28 -1.02 -2.72", "Si 1.19 2.93 -2.15", "N -2.29 -2.25 -3.40", "O -1.91 1.20 -4.82", "O 0.73 -4.34 -1.15"]}, "run_times": ["the ground state of a slab in VASP, in PBEsol and then r²SCAN and then HSE06, with its answer to a field (117 atoms): 938 s on 16 vCPUs (Intel Xeon).", "a core hole of a slab in VASP, in PBEsol and then r²SCAN and then HSE06, 4 runs (117 atoms): 333 to 539 s each on 16 vCPUs (AMD EPYC, Intel Xeon)."]}